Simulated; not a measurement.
{"material": "A free film of monoclinic (P2₁/c) Hf0.5Zr0.5O2 with (-111) faces, 5 layers of cations thick, at its crystal's own lattice, with 2 × (O replaced by 2 F) on each face of the cell", "series": ["A free film of monoclinic (P2₁/c) Hf0.5Zr0.5O2 with (-111) faces, 5 layers of cations thick, at its crystal's own lattice, with both faces ended alike. What changes is the ending.", "A free film of a compound in the phase monoclinic (P2₁/c) with (-111) faces, 5 layers of cations thick, at its crystal's own lattice, with 2 × (O replaced by 2 F) on each face of the cell. What changes is the compound.", "A free film of monoclinic (P2₁/c) Hf0.5Zr0.5O2 with (-111) faces, 5 layers of cations thick, at its crystal's own lattice, with n × (O replaced by 2 F) on each face of the cell. What changes is the number n.", "A free film of Hf0.5Zr0.5O2 with faces that come from the fluorite cube's {111}, 5 layers of cations thick, at its crystal's own lattice, with 2 × (O replaced by 2 F) on each face of the cell. What changes is the phase and its face."], "method": "Plane-wave PAW DFT in VASP 6.6.1, with static nuclei and a 600 eV cutoff, on a neutral periodic film of Zr10Hf10O36F8 with 14 Å of vacuum and a dipole correction. It was cut from the crystal's r²SCAN+rVV10 structure (indexed on a cell of 5.107, 5.209 and 5.268 Å at 90.0°, 99.2° and 90.0°), with a face of 6.726 × 7.295 Å at 63.6°. Hf and Zr fill alternate planes, which cross the film. Energies are on a 1×2 k-mesh that is shifted off Γ. Levels are on a 2×2 one with Γ, which can miss a band's edge, and so are HSE06's energies, as differences from r²SCAN+rVV10's. One-shot HSE06 is HSE06's energy and levels on r²SCAN+rVV10's orbitals, without self-consistency. There is no vibrational energy, substrate or electrode. The learned potential PET-MAD, with an electrostatic term of ours, relaxed 1038 arrangements of a face on 1 cut of the crystal, with the inside held, and then 48 whole films. It also relaxed 1 start made from the forms that like films take at another thickness or strain, in a smaller cell or in a like compound, or from its own with Hf and Zr exchanged. With steps from PET-MAD, r²SCAN+rVV10 relaxed 4 structures, and this is the lowest that keeps the phase. The others ended +0.12, +0.15 and +0.20 eV from it. No larger cell was searched, and no other phase unless this film or a like one fell into it. Every atom was free, with no symmetry. The other functionals' values are single points on that structure and on its crystal's. By our own marks, a film keeps its phase if at most a twentieth of its middle layers' bonds break, as few are new, and as vectors they lie within 0.42 Å of the crystal's on average. A bond that moves by over 1.2 Å counts as broken.", "known_errors": ["We have no measured energy for this sort of ending.", "The crystals' ionisation energies in HSE06, one-shot or self-consistent, against 9 from photoemission on oxides and GaN: 7% off on average (our mark is 10%), and 3 are too large in size; the changes between them are 71% off (mark 50%), and 24 of 27 go the right way. This missed our marks.", "A search with twice the effort, from another seed, found a lower form, by over 0.02 J/m², in 3 of 34 films with an ending or moved ions that keep their phase. The largest gain was 0.09 J/m², or 8% of their mean surface energy.", "The records give the forms so found, but a film with no such start may have missed as much.", "In PBEsol, Quantum ESPRESSO's energies for each area differ from VASP's by 1.1% on average, in 82 of our bare films.", "On average over the 306 of our bare Hf0.5Zr0.5O2 films that had both, one-shot HSE06 differs from self-consistent HSE06 by 0.2% in the energy for each area, +0.05 eV (+0.6%) in the ionisation energy and +0.13 eV (+2.4%) in the gap."], "thickness_at_the_crystal's_density_nm": 1.57, "r²SCAN+rVV10_phase": "Of the 50 bonds that its middle has as cut, it has broken 0, and it has made 0 new. As vectors they lie 0.05 Å from the crystal's. The coordination there is 6.7. So it keeps its phase.", "energies": {"about": "The film's energy over that of its crystal and the gases, for the area of its two faces, so it's their mean. The cell takes up 8 HF and gives off 4 H2O, as free molecules at 0 K.", "surface_energy_J_per_m2": {"r²SCAN+rVV10": -0.143, "r²SCAN": -0.319, "PBEsol": -0.23, "LDA": -0.237, "one-shot HSE06": -0.287}, "the_compound's_usual_phase": "monoclinic (P2₁/c)", "the_film's_energy_over_that_phase's_crystal_and_the_gases_meV_per_cation": {"r²SCAN+rVV10": -39.3, "r²SCAN": -87.5, "PBEsol": -63.0, "LDA": -64.9, "one-shot HSE06": -78.6}, "coverage": "4.55 × (O replaced by 2 F) per nm²", "energy_of_the_change_from_the_bare_film_eV": {"for": "each (O replaced by 2 F)", "r²SCAN+rVV10": -2.157, "r²SCAN": -2.079, "PBEsol": -1.861, "LDA": -2.166, "one-shot HSE06": -1.878, "methods_agree_on_the_sign": "yes"}}, "r²SCAN+rVV10_stress": {"about": "The film's stress beyond its crystal's, as the mean of its two faces. It's positive where a face would shrink, and x is along the cell's first axis.", "surface_stress_N_per_m": {"xx": -0.09, "yy": -0.47, "xy": 0.82}}, "levels_eV": {"the_top's_vacuum_over_the_bottom's": {"r²SCAN+rVV10": 0.87, "r²SCAN": 0.87, "PBEsol": 0.8, "LDA": 0.79}, "about_the_edges": "Against the vacuum beside each face. The film's own edges are its last filled and first empty levels, wherever in the film they lie. The crystal's edges are those of the bulk, placed by the mean potential at the middle layers' cations, so they leave out surface states and confinement.", "the_film's_own_edges": {"r²SCAN+rVV10": {"top": {"ionisation_energy": 9.18, "electron_affinity": 4.84}, "bottom": {"ionisation_energy": 8.31, "electron_affinity": 3.97}, "gap": 4.34}, "one-shot HSE06": {"top": {"ionisation_energy": 9.92, "electron_affinity": 4.38}, "bottom": {"ionisation_energy": 9.05, "electron_affinity": 3.51}, "gap": 5.54}}, "the_crystal's_edges": {"r²SCAN+rVV10": {"top": {"ionisation_energy": 9.14, "electron_affinity": 4.87}, "bottom": {"ionisation_energy": 8.27, "electron_affinity": 4.0}, "gap": 4.27}, "one-shot HSE06": {"top": {"ionisation_energy": 9.87, "electron_affinity": 4.42}, "bottom": {"ionisation_energy": 9.0, "electron_affinity": 3.56}, "gap": 5.44}}, "change_in_the_crystal's_ionisation_energy_from_the_bare_film_as_the_faces'_mean": {"r²SCAN+rVV10": 1.5, "one-shot HSE06": 1.5, "methods_agree_on_the_sign": "yes"}}, "r²SCAN+rVV10_structure": {"about": "Coordinations are Hoppe's effective ones, with their weighted bond lengths. An anion's charge is Bader's, with its hydrogens'. A face's anions are those down to 1.2 Å under its outer layer of cations.", "space_group_within_0.05_A": "P1", "its_cut_leaves_two_like_faces": true, "the_crystal": {"coordination": 6.7, "bond_A": 2.134, "bader_charge_e": 2.67, "anions": ["4 O on 3 cations at 2.09 Å, -1.31 e", "4 O on 4 cations at 2.20 Å, -1.36 e"]}, "layers_of_cations_from_the_top": {"coordination": [6.1, 6.7, 6.7, 6.7, 6.7], "bond_A": [2.087, 2.13, 2.133, 2.135, 2.119], "bader_charge_e": [2.69, 2.66, 2.66, 2.66, 2.71]}, "spacings_between_them_A": [3.171, 3.161, 3.158, 3.155], "their_changes_from_the_crystal's_percent": [0.8, 0.5, 0.4, 0.2], "each_face's_anions_and_any_foreign_ones_inside": {"top": ["2 F on 1 cation at 1.90 Å, -0.67 e", "1 F on 2 cations at 2.11 Å, -0.74 e", "1 F on 3 cations at 2.24 Å, -0.79 e", "3 O on 3 cations at 2.07 Å, -1.29 e", "2 O on 4 cations at 2.20 Å, -1.36 e"], "bottom": ["1 F on 1 cation at 1.93 Å, -0.71 e", "2 F on 2 cations at 2.16 Å, -0.75 e", "1 F on 3 cations at 2.22 Å, -0.78 e", "3 O on 3 cations at 2.09 Å, -1.29 e", "2 O on 4 cations at 2.19 Å, -1.34 e"]}, "cell_A": [[6.726, 0.0, 0.0], [3.239, 6.537, 0.0], [0.0, 0.0, 30.9]], "fractional_positions": {"F": "0.4933 0.1440 0.7734; 0.5104 0.7287 0.7606; 0.7805 0.2491 0.7392; 0.7296 0.8758 0.7167; 0.9808 0.0050 0.2979; 0.9290 0.6891 0.2522; 0.2590 0.9337 0.2448; 0.7777 0.1754 0.2266", "O": "0.1478 0.3580 0.7225; 0.1258 0.8921 0.7035; 0.3953 0.5133 0.7004; 0.7937 0.5478 0.6770; 0.3682 0.0518 0.6744; 0.7299 0.1672 0.6617; 0.0841 0.6133 0.6362; 0.4523 0.7182 0.6252; 0.0156 0.2425 0.6211; 0.6955 0.8869 0.6022; 0.4202 0.2665 0.5942; 0.0959 0.9164 0.5765; 0.6635 0.4320 0.5701; 0.0204 0.5495 0.5574; 0.3942 0.9678 0.5362; 0.7553 0.0882 0.5241; 0.3145 0.6127 0.5172; 0.9979 0.2576 0.5014; 0.7215 0.6332 0.4886; 0.4011 0.2834 0.4741; 0.9629 0.8040 0.4682; 0.3176 0.9284 0.4565; 0.7010 0.3307 0.4329; 0.0607 0.4515 0.4214; 0.6148 0.9808 0.4149; 0.3049 0.6254 0.4025; 0.0260 0.0007 0.3883; 0.7067 0.6522 0.3718; 0.2635 0.1738 0.3640; 0.6166 0.2982 0.3525; 0.0231 0.6752 0.3325; 0.3662 0.8223 0.3241; 0.9181 0.3558 0.3099; 0.5926 0.9964 0.2941; 0.3173 0.3675 0.2783; 0.5532 0.5553 0.2689", "Hf": "0.5011 0.2129 0.7144; 0.4766 0.7490 0.6996; 0.8101 0.5793 0.6086; 0.7726 0.1283 0.5970; 0.1139 0.9493 0.5075; 0.0755 0.4970 0.4927; 0.4207 0.3153 0.4043; 0.3785 0.8655 0.3923; 0.7180 0.6861 0.3037; 0.6659 0.2481 0.2847", "Zr": "0.0484 0.6450 0.6991; 0.0030 0.2005 0.6897; 0.3413 0.0243 0.6010; 0.3007 0.5757 0.5856; 0.6433 0.3936 0.4978; 0.5995 0.9460 0.4850; 0.9490 0.7607 0.3966; 0.8991 0.3124 0.3810; 0.2467 0.1304 0.2956; 0.2154 0.6873 0.2819"}}, "run_times": ["a crystal's r²SCAN+rVV10 relaxation in VASP, with steps from PET-MAD (12 atoms): 255 s on 16 vCPUs (AMD EPYC).", "a search of the faces with the learned potential PET-MAD, 5 runs (60 to 64 atoms): 226 to 534 s each on 16 vCPUs (AMD EPYC, Intel Xeon).", "a film's r²SCAN+rVV10 relaxation in VASP, with steps from PET-MAD, 5 runs (60 to 64 atoms): 659 to 1,555 s each on 16 vCPUs (AMD EPYC, Intel Xeon).", "relaxations with the learned potential PET-MAD, 3 runs (60 to 64 atoms): 23 to 37 s each on 8 vCPUs (AMD EPYC, Intel Xeon).", "a film's single points in VASP, in r²SCAN+rVV10, r²SCAN, PBEsol and the LDA, with Bader's charges by critic2, 2 runs (60 to 64 atoms): 1,228 to 1,417 s each on 16 vCPUs (AMD EPYC).", "a film's one-shot HSE06 single point in VASP, after one in r²SCAN+rVV10, 2 runs (60 to 64 atoms): 1,235 to 1,660 s each on 16 vCPUs (AMD EPYC, Intel Xeon).", "a crystal's single points in VASP, in r²SCAN+rVV10, r²SCAN, PBEsol and the LDA, with Bader's charges by critic2 (12 atoms): 233 s on 8 vCPUs (AMD EPYC).", "a crystal's one-shot HSE06 single point in VASP, after one in r²SCAN+rVV10, 2 runs (12 atoms): 210 to 269 s each on 8 vCPUs (AMD EPYC).", "a crystal's single points in VASP, in r²SCAN+rVV10, r²SCAN, PBEsol and the LDA, with Bader's charges by critic2 (12 atoms): 322 s on 16 vCPUs (AMD EPYC).", "a molecule's r²SCAN+rVV10 relaxation in VASP, and its single points in the other functionals, 2 runs (2 to 3 atoms): 457 to 496 s each on 16 vCPUs (AMD EPYC)."]}